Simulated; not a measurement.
{"formula": "K2AgSb", "space_group": "Cmcm", "property": "band gap under pressure", "method": {"name": "r²SCAN+rVV10, from cells of slightly less and more volume with the shape and atoms relaxed, at 0 K", "program": "dft", "known_error": "In our tests of r²SCAN on nine mostly stiff crystals without moments, the gap's dE/d ln V was on average 1.0 eV from the measured one and its dE/dP 7 meV per GPa, though a soft crystal's error per GPa can be many times that."}, "notes": ["The slopes leave out spin–orbit coupling, which can change them.", "The remaining notes are on the crystal's structure and ground state.", "The gap in r²SCAN+rVV10 is typically 20 to 30% too narrow, by our tests."], "caution": "Some of these results are doubtful; see the notes after them.", "values": {"gap_slope_with_pressure_meV_per_GPa": -0.8, "gap_slope_with_log_volume_eV": 0.02, "least_direct_gap_slope_with_log_volume_eV": 0.39, "hydrostatic_bulk_modulus_GPa": 21.0}, "structure": {"cell": {"a": 10.384, "b": 8.283, "c": 6.199}, "sites": [["K", "8g", 0.1719, 0.3526, 0.25], ["Ag", "4a", 0, 0, 0], ["Sb", "4c", 0, 0.7338, 0.25]], "relaxed_in": "r²SCAN+rVV10", "starting_structure": "a measured one from the Crystallography Open Database"}, "ground_state": {"method": "r²SCAN+rVV10", "program": "dft", "energy_above_hull_meV_per_atom": 0, "band_gap_eV": 1.4, "band_gap_with_spin_orbit_eV": 1.37, "magnetic_order": "none"}, "notes_on_the_results": {"notes": ["With 2% less and more volume (steps of 0.02 in ln V), and the shape and atoms relaxed, the pressure changes by +0.44 and −0.40 GPa, which is a bulk modulus of 21.0 GPa. Each 1% of volume changes a by 0.39%, b by 0.23% and c by 0.38%.", "The r²SCAN+rVV10 gap changes by 0 meV when squeezed and by 0 meV when stretched, so dE/d ln V is 0.02 eV and dE/dP is −0.8 meV per GPa.", "The least direct gap changes by −8 meV when squeezed and by +7 meV when stretched, so its dE/d ln V is 0.39 eV and its dE/dP is −18.8 meV per GPa.", "A slope of under 1 eV in the volume is within the method's error, so even its sign is unsure.", "The remaining notes are on the crystal's structure and ground state.", "The crystal's relaxation began in space group C222_1 with 8 atoms in the primitive cell, and ended within 0.03 Å of the higher symmetry of space group Cmcm."]}, "run_times": {"this_property": ["r²SCAN+rVV10 relaxation in a fixed cell, 6 runs (8 atoms, 144 k-points): from 7 s (1 step) to 16 s (4 steps) on 16 vCPUs (AMD EPYC), summing to 59 s.", "r²SCAN+rVV10 single point with band energies, 3 runs (8 atoms, 36 k-points): from 13 s to 16 s (both of those: bands at 58 k-points) on 4 vCPUs (AMD EPYC), summing to 42 s.", "Together these used 19 vCPU-minutes."]}}